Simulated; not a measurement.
{"formula": "Sr5As2OS", "space_group": "P4/mmm", "property": "effective masses", "method": {"name": "r²SCAN+rVV10 without spin–orbit coupling or phonons, as the bare bands' conductivity masses, averaged over each edge's carriers at 300 K", "program": "The DFT code and BoltzTraP2 26.3.1", "known_error": "In our tests against HSE06 with spin–orbit coupling, r²SCAN's mean masses were 8% off for the electrons of 12 semiconductors and 13% off for the holes of nine, which were mostly too light."}, "notes": ["A carrier's mass is the harmonic mean over directions.", "The distance to the next band is the least at one k-point, among the states within 0.1 eV of the edge.", "The remaining notes are on the crystal's structure and ground state.", "The gap in r²SCAN+rVV10 is typically 20 to 30% too narrow, by our tests."], "structure": {"cell": {"a": 4.734, "c": 11.2}, "sites": [["Sr", "1a", 0, 0, 0], ["Sr", "2e", 0, 0.5, 0.5], ["Sr", "2h", 0.5, 0.5, 0.2523], ["As", "2g", 0, 0, 0.2956], ["O", "1d", 0.5, 0.5, 0.5], ["S", "1c", 0.5, 0.5, 0]], "relaxed_in": "r²SCAN+rVV10", "starting_structure": "a calculated one from the Alexandria database"}, "values": {"electron_mass_mₑ": 0.35, "electron_masses_by_direction_mₑ": {"in the ab plane": 0.26, "along c": 1.0}, "electron_density_of_states_mass_mₑ": 0.39, "effective_density_of_conduction_states_at_300_K_per_cm3": 6.1e+18, "conduction_bottom_at": "Γ", "distance_to_the_next_conduction_band_eV": 0.38, "hole_mass_mₑ": 0.45, "hole_masses_by_direction_mₑ": {"in the ab plane": 0.31, "along c": 4.6}, "hole_density_of_states_mass_mₑ": 1.1, "effective_density_of_valence_states_at_300_K_per_cm3": 3e+19, "valence_top_at": "Γ", "distance_to_the_next_valence_band_eV": 0.0}, "ground_state": {"method": "r²SCAN+rVV10", "program": "dft", "energy_above_hull_meV_per_atom": 66, "magnetic_order": "none"}, "notes_on_the_results": {"notes": ["Two bands meet at the valence top, to within 5 meV."]}, "run_times": {"this_property": ["r²SCAN+rVV10 single point with band energies (9 atoms, 36 k-points, bands at 32 k-points): 11 s on 4 vCPUs (AMD EPYC).", "r²SCAN+rVV10 single point with band energies, 5 runs (9 atoms, 36 k-points): from 7 s (bands at 76 k-points) to 16 s (bands at 320 k-points) on 16 vCPUs (AMD EPYC), summing to 55 s.", "BoltzTraP2, band interpolation and Boltzmann transport (9 atoms, 5 bands, 473 irreducible k-points): 12 s on 4 vCPUs (AMD EPYC).", "Together these used 16 vCPU-minutes."]}}